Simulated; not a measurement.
{"formula": "La2CoCuAu", "space_group": "Cmcm", "property": "magnetic ground state among collinear orders", "method": {"name": "r²SCAN", "program": "dft", "known_error": "On metals of V to Ni other than oxides and halides in our tests, it told rightly whether a magnet has a net moment or is an antiferromagnet in 82 of 96, made strong magnets' net moments 14% too large on average, and gave moments to 13 of 22 that have no magnetic order. Its competing phases and elements may have used any of our builds. Put on one zero, their energies agreed within 0.13 meV per atom in nine of ten, but about one magnetic run in fifty ended in another state."}, "notes": ["The moments are spins alone, and a site's is that within a sphere whose radius is about 0.4 of its atom's shortest bond.", "The values with spin–orbit coupling rest on a further run, with no atom moved and the spins started along c. All the others leave it out.", "Moments that are too large can reverse the polarisation's sign, as they do in iron.", "r²SCAN puts the magnetic metals Cr, Fe and Co too low in energy beside many of their compounds, so one that has been made can seem unstable, most of all where that element is among its competing phases.", "In our tests r²SCAN made most magnetic metals' net moments too large, a few by over half. A weak moment can be several times too large, and even a large one may not be real."], "caution": "Some of these results are doubtful; see the notes after them.", "structure": {"cell": {"a": 7.989, "b": 13.891, "c": 4.357}, "sites": [["La", "8g", 0.2436, 0.119, 0.25], ["Co", "4c", 0, 0.9707, 0.25], ["Cu", "4c", 0, 0.797, 0.25], ["Au", "4c", 0, 0.3128, 0.25]], "relaxed_in": "r²SCAN", "starting_structure": "a calculated one from the Alexandria database"}, "values": {"magnetic_order": "ferromagnetic", "kind_of_order_is_decided_in_this_method": false, "net_moment_μB_per_formula_unit": 1.04, "magnetisation_T": 0.1, "site_moments_μB": {"La": -0.07, "Co": 1.49}, "spin_polarisation_at_fermi_level_percent": -26, "with_spin_orbit": {"sizes_of_spin_moments_μB": {"Co": 1.48}, "net_spin_moment_μB_per_formula_unit": 1.05}, "without_it_on_the_same_k_points": {"sizes_of_spin_moments_μB": {"Co": 1.49}, "net_spin_moment_μB_per_formula_unit": 1.07}, "list_of_orders": [{"order": "parallel spins", "energy_meV_per_magnetic_atom": 0}, {"order": "spins opposed in none of the Co–Co pairs at 2.32 Å and half at 7.64 Å", "energy_meV_per_magnetic_atom": 1.2}, {"order": "spins opposed in none of the Co–Co pairs at 2.32 Å and all at 7.64 Å", "energy_meV_per_magnetic_atom": 10.1}, {"order": "spins opposed in half of the Co–Co pairs at 2.32 Å and half at 7.64 Å (1.2 μB on Co)", "energy_meV_per_magnetic_atom": 174}, {"order": "spins opposed in all of the Co–Co pairs at 2.32 Å and all at 7.64 Å (0.4 μB on Co)", "energy_meV_per_magnetic_atom": 207}]}, "ground_state": {"method": "r²SCAN", "program": "dft", "energy_above_hull_meV_per_atom": 83}, "notes_on_the_results": {"notes": ["By their coarse meshes of k-points, the list's energies can be several meV off.", "The polarisation is averaged over about 0.1 eV, and is negative since it favours the minority spin.", "The crystal's relaxation moved far from the starting structure.", "The crystal's relaxation began in space group P2_1/m with 10 atoms in the primitive cell, and ended within 0.03 Å of the higher symmetry of space group Cmcm.", "The magnetic order is undecided, since the lowest states are too close to rank with confidence. One of them has opposed spins and no net moment, and the values are for another.", "This is the lowest state found from 13 collinear starts. The list's distances and energies, per Co, are from rougher runs with fewer k-points, on the structure relaxed from parallel spins. With the two compared states relaxed and with the full k-points, the best other state lies 1.1 meV per Co higher. The list leaves out further states, from +208 up."]}}